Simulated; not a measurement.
{"formula": "CuPN2", "space_group": "I-42d", "property": "point defect", "of": {"defect": "interstitial H"}, "method": {"name": "HSE06 supercell at one k-point, with the atoms held where r²SCAN left them after a search in PBEsol, and corrected for its size", "program": "VASP 6.6.1, with our DFT code for the band gap and the permittivities, and pydefect 0.10.1 for the correction", "known_error": "Hydrogen's levels were 0.09 eV from measured ones on average in eight semiconductors, though in wide gaps it came out deep where a shallow state is also seen."}, "notes": ["Charges from +1 to −1 were calculated, in a supercell of 96 atoms whose images lie 9.9 Å apart. There, at one mean-value k-point, away from Γ, VASP relaxed twelve defect structures with PBEsol, and then, with r²SCAN, the best at each charge that the defect held. A relaxation stops, often at its first step in the second functional, once it is predicted to gain under 4 meV more in the first or 8 meV in the second, and that gain is counted. One that runs out of steps may have up to 50 meV left. The size correction (after Kumagai and Oba) uses a static permittivity of 10.3 to 10.4 by axis.", "Only its likeliest places were calculated, so a lower one may have been missed. Only the nearest neighbours are listed, so longer bonds may be left out.", "The remaining notes are on the crystal's structure and ground state.", "The gap in r²SCAN is typically 20 to 30% too narrow, by our tests."], "caution": "Some of these results are doubtful; see the notes after them.", "values": {"host_band_gap_eV": 3.29, "stable_charges": [1, -1], "transition_levels": [{"charges": "+1/-1", "above_valence_band_eV": 2.11, "below_conduction_band_eV": 1.17}]}, "structure": {"cell": {"a": 4.461, "c": 7.692}, "sites": [["Cu", "4a", 0, 0, 0], ["P", "4b", 0, 0, 0.5], ["N", "8d", 0.3341, 0.25, 0.125]], "relaxed_in": "r²SCAN", "starting_structure": "a calculated one from the Materials Project"}, "ground_state": {"method": "r²SCAN", "program": "our DFT code", "energy_above_hull_meV_per_atom": 16, "magnetic_order": "none"}, "notes_on_the_results": {"notes": ["VASP then ran HSE06 on three of the defect's structures and on the perfect cell, with the atoms held. Those are the states that were stable in r²SCAN or might become so, and the hybrid hasn't tested any other charge. The valence-band top is the perfect cell's highest level, moved by r²SCAN's step from its k-point to the true top, and the gap of 3.3 eV is HSE06's by our DFT code.", "As the Fermi level rises through the gap, the defect's charge goes from +1 to −1. (+1/−1) lies 2.11 eV above the valence-band top and 1.17 eV below the conduction-band bottom. It takes more than one electron at once (negative U), and there the charge 0 lies 0.22 eV higher.", "Counting from the valence-band top, the study from r²SCAN's energies, in the same gap, has (+1/−1) at 2.18 eV.", "At a charge of +1, it has 1 N at 1.06 Å. At a charge of −1, it has 1 P at 1.46 Å and 2 Cu at 1.80 to 1.96 Å.", "HSE06 often makes so wide a gap too narrow, by a few tenths of an eV or, in the widest, by over 2 eV, so levels may lie further from one edge or both than is given, and one just inside the true gap may be missed."]}, "run_times": {"this_property": ["Our DFT code, r²SCAN single point (8 atoms, 5×5×5 k-mesh): 5 s on 4 vCPUs (AMD EPYC).", "Our DFT code, HSE06 single point with band energies (8 atoms, 5×5×5 k-mesh, bands at 2 k-points): 12 s on 16 vCPUs (AMD EPYC).", "Our DFT code, r²SCAN single point with band energies (8 atoms, 245 k-points, bands at 4 k-points): 7 s on 4 vCPUs (AMD EPYC).", "Our DFT code, r²SCAN DFPT Γ-point phonons, permittivity and Born charges with their ground state (8 atoms, 200 k-points, further k-points of its own for the field's response): 14 s on 16 vCPUs (AMD EPYC).", "pydefect, finite-size charge corrections, 14 runs: 2 to 4 s each on 4 vCPUs (AMD EPYC), summing to 40 s.", "Its runs, timed or not, include those on the perfect crystal, and the semilocal search for the defect's structures."]}}